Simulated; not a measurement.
{"film": "ZrSi2", "face": "ZrSi₂(021)", "precursor": "ZrCp2Cl2", "co_reactants": ["SiH2Cl2"], "abbreviations": {"CpH": "cyclopentadiene, C5H6", "Cp": "cyclopentadienyl, C5H5"}, "about": "A calculated cycle of thermal atomic layer deposition (ALD), in growth on one face of the film itself, so it says nothing of nucleation on another material. Its values are calculated, and use a measurement only where they say so. The precursor and the process may never have been tried, and volatility wasn't calculated. * marks an adsorbed species, (g) a gas and (s) a solid. Formulas show which atoms are joined, and no multiple bonds.", "caveat": "In rev-vdW-DF2's tests of this slab with Cl, CO and an adatom, a finer k-mesh than the energies' moved an energy of adsorption by up to 0.02 eV (1.3%), a wider cell (where the site was the same) by 0.03 eV (2.3%), and more held layers by 0.10 eV (7.1%), where the percentages are of those energies' mean size. By rev-vdW-DF2's static energies this ending would take up more Si even at the film's Si-poor limit, so a lone fragment here binds to a face that would probably be partly covered.", "series": ["Thermal ALD on ZrSi₂(021) with SiH2Cl2, in which the metal's precursor changes", "Thermal ALD on ZrSi₂(021) from ZrCp2Cl2, in which the co-reactant changes", "Thermal ALD from ZrCp2Cl2 and SiH2Cl2, in which the film or its face changes"], "conditions": "ZrCp2Cl2 at 10 Pa for 2 s, then SiH2Cl2 at 100 Pa for 10 s, each followed by 5 s in vacuum.", "method": {"slab": "The slab was cut from the crystal at rev-vdW-DF2's lattice (a = 3.698, b = 14.789, c = 3.674 Å), and is 8.9 Å thick, with its lowest 56% of atoms held and Si outermost. In rev-vdW-DF2 it had the lowest surface energy, by only 2.8%, of 36 endings of 9 low-index faces that aren't polar, each in its smallest cell, at chemical potentials midway between those of the film's equilibria with its two neighbouring solids.", "dft": "Plane-wave PAW DFT in our DFT code. Each adsorbed fragment and each step was calculated alone on a slab about 11 to 14 Å wide. Learned potentials proposed poses and paths, and rev-vdW-DF2 gave the structures and the adsorbates' harmonic vibrations. r²SCAN+rVV10, optB88-vdW and RPBE are single points on those. optB88-vdW is close kin to rev-vdW-DF2, so their agreement shows little. RPBE has no dispersion, and can leave a molecule unbound on those structures, which acts as a false barrier to its landing, so its kinetics means little for bulky precursors.", "network": "The steps were listed by rule: the loss of each ligand, the scissions of small fragments, chosen transfers of H and of ligands, and the ways to volatile products. A step outside that list may be faster. A metal complex or silane that any of our cycles doses is taken only in the pose in which it lands, even where a step makes it on the face. Some have a form that is lower by 0.2 to about 2 eV, so such a step can be far too slow. A larger ligand breaks down only by the one or two routes that a rough search with the learned potential PET-MAD found easiest, and takes H in one order. That choice matters: for one Ru precursor, adding other cycles' carbon fragments cut the growth 7 to 600 times, and the precursor's own deposition thousands of times.", "rates": "Harmonic transition-state theory, on the adsorbates' own modes less a saddle's lowest, with those under 50 cm⁻¹ raised to that, and ideal gases with their full entropy. There's no tunnelling, and equivalent paths count once. Diffusion and a molecule's landing in its adsorbed state are assumed to have no barrier. An atom joins or leaves a solid, with no barrier, as a bare adatom. On a flat face a lone one usually lies well above the solid, so the last ligand may leave more easily at a real step or island. A metal atom can also do so with one of the face's O, as at a kink, and in a further run with one halogen. Either can give etching, which may or may not be real. Where DFT's layers of a compound film's own elements, or of Al or Zn, gather into islands, atoms also pass straight between those and the solids, which can speed etching as well as growth, though a step's values are a lone adatom's. Other atoms first have to leave theirs.", "simulation": "Our own mean-field rate equations, with 15 sites a nm² and nothing fitted to measurements, ran from the clean face for up to 100 cycles. Residues can go on building up for thousands, so even a growth that isn't marked as still changing may later fall, or stop. By-products never return, one with a metal, Si or B but no C or H leaves no faster than its vapour pressure in that functional allows (where it isn't also a reactant, and the calculated solids and 100 Pa of O2 can make it up; RPBE's is often many powers of ten above the others', and can give false etching), and the face keeps its structure. In a cycle, residues stay on top and block the face, and a solid that their chemical potentials favour is only noted. The precursor was also run by itself, on the steps that all its cycles on this face share, and once more with its metal's carbides, nitrides, oxides and phosphides free to grow and one atomic layer of the film within reach. Any carbon of its own can also become graphite, with no barrier, in a third such run, and in no other. In those three its own O, and its N except on a nitride, are crowded as its other fragments are. No other solid has a surface of its own, so the model can miss the growth of an oxide that ends a real window. The cycles ended sooner only where they repeated exactly, or were very slow to integrate. Any others are marked as still changing if their deposit varied by over 5% plus 0.005 atoms a nm² in the last 30, unless they swing. A swing's mean can depend on the time steps. The metal and each calculated compound of the film's two elements can grow, with no barrier to nucleation or to mixing, though a bare metal atom reaches a compound only through its pure solid, and one atomic layer of the earlier film can react in each cycle, or in the whole of a reactant's run by itself. Many windows rest on that depth. Si or B that nothing takes up stays adsorbed, so its dose limits itself by assumption. Bare foreign adatoms that are under 1e-20 a site name no solid, unless the face also holds islands of them, or bare carbon chains.", "crowding": "A fragment's binding weakens as in DFT's layers of it, or of one with the same two or more atoms other than H, and steeply beyond the densest, which a small cell can make too sharp for a large ligand. Any other, and NH3, is raised by the layer's spreading pressure times its van der Waals footprint, and if it's volatile by at most its binding. Any attraction in DFT's layers is left out, unless single atoms gather into islands. A gas with a calculated vapour pressure counts as volatile above 1e-4 Pa, a sharp switch that can itself start or stop the growth. Only this cycle's own layers lend their curves, so another cycle on this face may crowd the same fragment differently. A molecule that may lie on top of the layer takes almost no room, so one that evaporates slowly can pile up past a layer. A metal complex's saddle is raised as its reactants are, and any other by the mean of its two sides. There are no hydrogen bonds between unlike species, so NH3 and H2O are hindered too much. In 5678 of our rev-vdW-DF2 calculations of a fragment or a saddle in a layer of another, made after this rule was chosen, the mean rise was 0.52 eV, and 0.80 eV by this rule, whose mean error was 0.50 eV (77% of the rises' mean size). 40% of those layers were of O, CO, Cl or F, and 75% on pure metals. A full layer can jam, since a step's products need their whole size in it, which can give a false lack of growth. Growth can be very sensitive to those sizes: making one residue 7% smaller cut one cycle's a hundredfold, and giving fragments that differ only in H their own sizes, in place of one, moved some onsets by over 200 K, in several functionals alike. The model also assumes that H crowds only H, that bare metal atoms crowd only each other, that a co-reactant's own O, N, halogen, Si, B, Al or Zn species crowd only each other (but for O beside a halide or oxide precursor), and that all the rest crowd each other. In DFT's layers those groups do crowd each other. The assumption stands in for a real layer's defects and for reactions on top of it, so the groups' amounts can add up to more than a real face holds. One further run has a single group. Where a layer was calculated in two cells, and its lone fragment binds more strongly in the wider one than in the narrower, that gain is left out, as is any smaller repulsion."}, "checks_against_measurements": ["This model missed our pass mark against published processes (70% of each outcome right, and temperatures within 50 K, better than guessing their median and 75% in order). So did an earlier version, whose cases guided its changes. It ran at its own doses, on flat faces, and is fitted to no case, but wasn't built blind to any. Growth counted, self-limited or not, at any temperature that the paper tried, unless one foreign solid stayed favoured. The figures are rev-vdW-DF2's. Its new cases are too few for a pass. Of 6 processes that grew the metal, it grew it in 3, but all of those are just old cases with one more dose. In 6 that grew an oxide or a nitride, it grew no metal, but nothing else either. For 7 precursors, its temperatures of decomposition were a mean 219 K from the published ones (42% of the absolute temperature; +162 K with its sign), or 120 K (23%; +40 K) if their carbon can become graphite, against 85 K for guessing their median. Many of the published ones are only upper bounds, and one is disputed. On the old cases, which are no test of the changes, it grew the metal in 19 of the 24 that did (RPBE in 4, and rev-vdW-DF2 in 2 if every adsorbate crowds every other), and wrongly in 3 of the 11 that didn't. It was off by 78 K (16%; +58 K) in 18 lowest reported temperatures of growth, against 47 K for guessing, and by 267 K (50%; +255 K) in 8 of decomposition, or 126 K (24%; +37 K) with graphite, against 86 K. Temperatures outside 50 to 650 °C count as those ends, and without graphite 9 of the 15 precursors didn't decompose below 650 °C. Most of the processes that grew the metal burn the ligands of Ru, Rh or Ir, and none confirms the model's growth from a chloride, or of a silicide or an aluminide.", "The model also missed our pass mark on published processes for Co, Cu, Ni, Pt, W and four nitrides, with no silicide or aluminide among them. They were listed beforehand, but the model was then changed after runs on closely related cycles, and a few weren't calculated. In rev-vdW-DF2 it grew the metal in 13 of 15 that did (7 if every adsorbate crowds every other, and 4 in RPBE), though two of those were only a Cu precursor's own decomposition. The count stayed at 13 until more of nitrogen's steps were added, which made it 14, but that came after these results had been seen, so the gain is no test. It grew the metal in just 2 of 12 more that had been set aside as poorer tests. It grew a conducting nitride in 2 of 10 that did, and only from 450 °C. Of 28 that gave an oxide, another nitride or nothing, it wrongly grew the conductor in 11 (4 with that crowding), and nothing in 14. With O₂ or O₃ as the only co-reactant, all 12 processes of Co, Cu, Ni and W really gave oxides, but it gave the metal in 7. It was off by a mean 122 K (23% of the absolute temperature; +89 K with its sign) in 11 lowest reported temperatures of growth, most of all on the nitrides, against 79 K for guessing their median. In 11 temperatures of decomposition, many only bounds and none on Cu or Ni, it was off by 264 K (51%; +264 K), or 135 K (26%; +84 K) with graphite, against 66 K. Those figures count as 650 °C the 2 that didn't grow below that, and the 7 that didn't decompose (1 with graphite).", "Against the tabulated enthalpies of 26 whole reactions of 12 precursors (halides, carbonyls and RuO₄), for each molecule of precursor, the mean absolute error was 1.57 eV (47% of the mean size) in rev-vdW-DF2, 1.59 (47%) in r²SCAN+rVV10, 1.94 (57%) in optB88-vdW and 1.76 (52%) in RPBE. Every one was too far uphill in every method, so the methods' spread doesn't show this error. VASP repeated three of them in all but RPBE, and was a further 0.05 to 0.36 eV uphill (2% to 13% of the error). In rev-vdW-DF2, 93 differences between them of over 0.3 eV (5.1 on average) were 15% off, and 95% had the right sign. So rev-vdW-DF2 missed our pass mark (0.5 eV and 15%). For 3 that burn two precursors' ligands, the mean absolute error was 5.53 eV (8.9% of the mean size) in rev-vdW-DF2, 4.46 (7.1%) in r²SCAN+rVV10, 5.67 (9.1%) in optB88-vdW and 4.88 (7.8%) in RPBE. So rev-vdW-DF2 missed our pass mark (the same).", "Against 15 barriers of small molecules on Ru, Rh, Ir and NiAl, derived from measurements (three are those of functionals that match molecular beams, one of them RPBE), the mean absolute error was 0.41 eV (46% of the mean size) in rev-vdW-DF2, 0.50 (55%) in r²SCAN+rVV10, 0.35 (39%) in optB88-vdW and 0.16 (18%) in RPBE. On average rev-vdW-DF2 put the 7 from the gas 0.56 eV (77%) too low, the 5 splittings on the surface 0.29 eV (31%) too low and the 3 recombinations 0.28 eV (22%) too high. In rev-vdW-DF2, 29 differences between them of over 0.2 eV (0.87 on average) were 58% off, and 86% had the right sign. So rev-vdW-DF2 missed our pass mark (0.2 eV and 25%, with differences under 50% off and 85% right in sign). RPBE met it. Trends between faces are barely tested. No measured case had a halogen, a precursor or a large ligand, or was on Mo or a silicide.", "Against 9 binding energies of H, O and small molecules on Ru, Rh and Ir, derived from measurements, the mean absolute error was 0.33 eV (29% of the mean size) in rev-vdW-DF2, 0.49 (43%) in r²SCAN+rVV10, 0.33 (29%) in optB88-vdW and 0.29 (25%) in RPBE. In rev-vdW-DF2, all of them were too strong. RPBE's error is mostly that of NH₃ and two alkanes, which it binds too weakly or not at all. In rev-vdW-DF2, 7 differences between them of over 0.2 eV (0.61 on average) were 25% off, and 100% had the right sign. So rev-vdW-DF2 missed our pass mark (0.2 eV and 25%, with differences under 50% off and 85% right in sign). Trends between faces are barely tested. No measured case had a halogen, a precursor or a large ligand, or was on Mo or a compound."], "this_network": {"fragments": 84, "steps": {"with a saddle": 116, "with no saddle on their lowest proposed path": 1, "with an estimated top": 2, "dropped, since a fragment of theirs falls apart by itself": 1}, "layers": 14}, "how_steps_are_given": "Each functional's list is the reaction energy and the barrier (electronic, in eV), and log10 of the rate constant per second at 200, 300 and 400 °C. All are for the bare face, and count from reactants that lie apart, so crowding changes them. A rate is the constant times each reactant's coverage, and a landing's is for one site at its dose's pressure. The bonds and the prefactor are rev-vdW-DF2's, and the prefactor goes with the electronic barrier at 300 °C. The lists of fastest steps rank only scissions, chosen transfers and desorption, and not additions or most other reverse steps, which may be faster.", "cycle": {"simulation": "rev-vdW-DF2's at 400 °C", "outcome": "no growth of ZrSi2, with solid C favoured", "route": "A closed route for one unit of film, which doesn't run at any useful rate. It's pieced together from the commonest steps in any of that simulation's cycles, with a preference for taking up a co-reactant and for ordinary by-products.", "net": {"reaction": "ZrCp2Cl2(g) + 17/2 SiH2Cl2(g) → ZrSi2(s) + 13/2 SiCl2(g) + 5 C2H4(g) + 1/2 H2(g) + 6 HCl(g)", "electronic energy, and free energy at 200, 300 and 400 °C with each gas at 1 bar, in eV": {"rev-vdW-DF2": [15.02, 8.75, 7.45, 6.16], "r²SCAN+rVV10": [17.74, 11.47, 10.17, 8.88], "optB88-vdW": [15.5, 9.23, 7.93, 6.64], "RPBE": [13.52, 7.26, 5.95, 4.66]}, "agreement": "The functionals agree on the sign at 300 °C, where they differ by up to 4.22 eV, or 54% of its mean size."}, "doses": [{"dose": "ZrCp2Cl2", "sum": "ZrCp2Cl2(g) + Si* → Zr(cyclo[CCHCHCHCH])(Cp)* + SiCl2(g) + 1/2 H2(g)", "steps": [{"step": "ZrCp2Cl2(g) → ZrCp2Cl2*", "rev-vdW-DF2": [-1.1, 0.0, 3.7, 3.6, 3.6], "r²SCAN+rVV10": [-1.09, 0.0, 3.7, 3.6, 3.6], "optB88-vdW": [-1.2, 0.0, 3.7, 3.6, 3.6], "RPBE": [-10.2, -8.6, -7.4]}, {"step": "ZrCp2Cl2* → ZrCp2Cl* + Cl*", "note": "Its top is the highest of several saddles.", "rev-vdW-DF2": [-0.37, 0.3, 9.5, 10.0, 10.4], "r²SCAN+rVV10": [-0.43, 0.34, 9.1, 9.7, 10.2], "optB88-vdW": [-0.28, 0.33, 9.2, 9.8, 10.2], "RPBE": [-0.51, 0.45, 7.9, 8.7, 9.3], "bonds_at_the_saddle": "Zr–Cl 3.29 Å", "log10_prefactor": 12.7}, {"step": "ZrCp2Cl* → ZrCp2* + Cl*", "rev-vdW-DF2": [-0.44, 0.71, 5.2, 6.5, 7.5], "r²SCAN+rVV10": [-0.53, 4.7, 6.1, 7.1], "optB88-vdW": [-0.32, 0.73, 5.0, 6.3, 7.3], "RPBE": [-0.3, 0.81, 4.2, 5.7, 6.8], "bonds_at_the_saddle": "Zr–Cl 3.22 Å", "log10_prefactor": 12.8}, {"step": "ZrCp2* → Zr(cyclo[CCHCHCHCH])(Cp)* + H*", "rev-vdW-DF2": [-1.19, 0.47, 9.4, 10.1, 10.5], "r²SCAN+rVV10": [-1.29, 0.5, 9.1, 9.8, 10.3], "optB88-vdW": [-1.15, 0.48, 9.3, 9.9, 10.4], "RPBE": [-0.99, 0.52, 8.9, 9.6, 10.2], "bonds_at_the_saddle": "C–H 1.89 Å", "log10_prefactor": 14.2}, {"step": "Cl* + Si* → SiCl*", "rev-vdW-DF2": [0.39, 1.03, 1.8, 3.8, 5.1], "r²SCAN+rVV10": [0.43, 1.25, -0.5, 1.8, 3.4], "optB88-vdW": [0.43, 1.02, 1.9, 3.9, 5.2], "RPBE": [0.15, 1.08, 1.3, 3.3, 4.7], "bonds_at_the_saddle": "Si–Cl 2.58 Å", "log10_prefactor": 12.8}, {"step": "SiCl* + Cl* → SiCl2*", "rev-vdW-DF2": [0.87, 1.08, 0.9, 2.9, 4.4], "r²SCAN+rVV10": [0.89, 1.23, -0.6, 1.7, 3.3], "optB88-vdW": [0.77, 1.03, 1.4, 3.4, 4.7], "RPBE": [0.78, 1.08, 1.0, 3.0, 4.4], "bonds_at_the_saddle": "Si–Cl 2.30 Å", "log10_prefactor": 12.5}, {"step": "SiCl2* → SiCl2(g)", "rev-vdW-DF2": [2.33, 2.33, -7.0, -2.9, 0.0], "r²SCAN+rVV10": [2.73, 2.73, -11.3, -6.4, -3.0], "optB88-vdW": [2.27, 2.27, -6.4, -2.4, 0.4], "RPBE": [1.68, 1.68, -0.1, 2.8, 4.8], "log10_prefactor": 17.6}, {"step": "2 H* → H2*", "times": "1/2", "rev-vdW-DF2": [0.97, 1.3, 0.1, 2.5, 4.1], "r²SCAN+rVV10": [1.15, 1.46, -1.6, 1.0, 2.9], "optB88-vdW": [0.96, 1.33, -0.2, 2.1, 3.8], "RPBE": [0.93, 1.29, 0.2, 2.5, 4.1], "bonds_at_the_saddle": "H–H 1.20 Å", "log10_prefactor": 13.8}, {"step": "H2* → H2(g)", "times": "1/2", "rev-vdW-DF2": [0.14, 0.14, 13.0, 13.1, 13.1], "r²SCAN+rVV10": [0.17, 0.17, 13.0, 13.1, 13.1], "optB88-vdW": [0.11, 0.11, 13.0, 13.1, 13.1], "RPBE": [-0.06, 0.0, 13.0, 13.1, 13.1], "log10_prefactor": 14.3}]}, {"dose": "SiH2Cl2", "sum": "Zr(cyclo[CCHCHCHCH])(Cp)* + 17/2 SiH2Cl2(g) → ZrSi2(s) + 11/2 SiCl2(g) + 5 C2H4(g) + 6 HCl(g) + Si*", "steps": [{"step": "Zr(cyclo[CCHCHCHCH])(Cp)* → Zr(Cp)* + cyclo[CCHCHCHCH]*", "rev-vdW-DF2": [0.41, 1.82, -5.8, -2.5, -0.1], "r²SCAN+rVV10": [0.53, 1.96, -7.3, -3.7, -1.1], "optB88-vdW": [0.47, 1.82, -5.8, -2.5, -0.1], "RPBE": [0.42, 1.8, -5.6, -2.3, 0.0], "bonds_at_the_saddle": "Zr–C 3.09 Å", "log10_prefactor": 13.5}, {"step": "SiH2Cl2(g) → SiH2Cl2*", "times": "17/2", "rev-vdW-DF2": [-0.47, 0.0, 4.9, 4.9, 4.8], "r²SCAN+rVV10": [-0.46, 0.0, 4.9, 4.9, 4.8], "optB88-vdW": [-0.5, 0.0, 4.9, 4.9, 4.8], "RPBE": [0.2, 0.2, -1.0, -0.4, 0.0]}, {"step": "SiH2Cl2* → SiHCl2* + H*", "times": "17/2", "rev-vdW-DF2": [-1.22, 0.1, 11.6, 11.8, 11.8], "r²SCAN+rVV10": [-1.39, 0.11, 11.5, 11.6, 11.7], "optB88-vdW": [-1.15, 0.14, 11.2, 11.4, 11.5], "RPBE": [-1.04, 0.16, 11.0, 11.3, 11.4], "bonds_at_the_saddle": "Si–H 1.63 Å", "log10_prefactor": 12.6}, {"step": "SiHCl2* → SiCl2* + H*", "times": "17/2", "rev-vdW-DF2": [-0.36, 0.43, 9.0, 9.7, 10.1], "r²SCAN+rVV10": [-0.45, 0.49, 8.3, 9.1, 9.7], "optB88-vdW": [-0.3, 0.53, 7.9, 8.8, 9.4], "RPBE": [-0.37, 0.58, 7.3, 8.3, 9.0], "bonds_at_the_saddle": "Si–H 2.02 Å", "log10_prefactor": 13.4}, {"step": "SiCl2* → SiCl* + Cl*", "times": "3", "rev-vdW-DF2": [-0.87, 0.21, 10.0, 10.4, 10.7], "r²SCAN+rVV10": [-0.89, 0.34, 8.7, 9.3, 9.8], "optB88-vdW": [-0.77, 0.26, 9.5, 10.0, 10.3], "RPBE": [-0.78, 0.3, 9.1, 9.6, 10.0], "bonds_at_the_saddle": "Si–Cl 2.30 Å", "log10_prefactor": 12.3}, {"step": "SiCl2* → SiCl2(g)", "times": "11/2", "values": "as above"}, {"step": "SiCl* → Cl* + Si*", "times": "3", "rev-vdW-DF2": [-0.39, 0.64, 5.8, 7.0, 7.8], "r²SCAN+rVV10": [-0.43, 0.83, 3.8, 5.3, 6.4], "optB88-vdW": [-0.43, 0.59, 6.3, 7.4, 8.2], "RPBE": [-0.15, 0.93, 2.7, 4.4, 5.6], "bonds_at_the_saddle": "Si–Cl 2.58 Å", "log10_prefactor": 12.6}, {"step": "Zr(Cp)* + Cl* → ZrCpCl*", "rev-vdW-DF2": [0.16, 0.84, 3.7, 5.3, 6.4], "r²SCAN+rVV10": [0.2, 0.9, 3.1, 4.8, 5.9], "optB88-vdW": [0.13, 0.8, 4.2, 5.7, 6.7], "RPBE": [0.24, 0.7, 5.2, 6.5, 7.4], "bonds_at_the_saddle": "Zr–Cl 3.35 Å", "log10_prefactor": 12.7}, {"step": "ZrCpCl* → ZrCl* + (Cp)*", "note": "Its top is the highest of several saddles.", "rev-vdW-DF2": [1.06, 1.75, -4.3, -1.1, 1.1], "r²SCAN+rVV10": [1.1, 1.87, -5.6, -2.2, 0.2], "optB88-vdW": [1.05, 1.71, -3.9, -0.8, 1.4], "RPBE": [1.04, 1.67, -3.5, -0.4, 1.7], "bonds_at_the_saddle": "Zr–C 2.59 Å", "log10_prefactor": 14.3}, {"step": "(Cp)* → cyclo[CCHCHCHCH]* + H*", "rev-vdW-DF2": [-0.56, 1.07, 3.6, 5.3, 6.5], "r²SCAN+rVV10": [-0.57, 1.17, 2.5, 4.4, 5.7], "optB88-vdW": [-0.52, 1.09, 3.3, 5.1, 6.3], "RPBE": [-0.41, 0.96, 4.7, 6.2, 7.3], "bonds_at_the_saddle": "C–H 1.67 Å", "log10_prefactor": 14.7}, {"step": "cyclo[CCHCHCHCH]* → CHCHCHCHC*", "times": "2", "rev-vdW-DF2": [0.36, 0.97, 4.4, 6.0, 7.2], "r²SCAN+rVV10": [0.25, 1.01, 4.0, 5.7, 6.9], "optB88-vdW": [0.32, 0.98, 4.3, 6.0, 7.1], "RPBE": [0.28, 1.07, 3.3, 5.1, 6.5], "bonds_at_the_saddle": "C–C 2.09 Å", "log10_prefactor": 14.6}, {"step": "CHCHCHCHC* → CHCHC* + C2H2*", "times": "2", "rev-vdW-DF2": [-0.56, 0.67, 5.6, 6.8, 7.6], "r²SCAN+rVV10": [-0.6, 0.74, 4.9, 6.1, 7.0], "optB88-vdW": [-0.51, 4.7, 6.0, 6.9], "RPBE": [-0.32, 1.0, 2.1, 3.9, 5.1], "bonds_at_the_saddle": "C–C 1.97 Å", "log10_prefactor": 12.7}, {"step": "CHCHC* → CHCC* + H*", "times": "2", "rev-vdW-DF2": [0.22, 1.46, -0.6, 1.8, 3.6], "r²SCAN+rVV10": [0.15, 1.52, -1.3, 1.2, 3.1], "optB88-vdW": [0.23, 1.52, -1.3, 1.3, 3.1], "RPBE": [0.3, 1.57, -1.9, 0.8, 2.7], "bonds_at_the_saddle": "C–H 1.38 Å", "log10_prefactor": 14.6}, {"step": "CHCC* → CCC* + H*", "times": "2", "rev-vdW-DF2": [0.41, 1.41, -0.7, 1.7, 3.4], "r²SCAN+rVV10": [0.39, 1.49, -1.5, 1.1, 2.9], "optB88-vdW": [0.4, 1.45, -1.1, 1.4, 3.2], "RPBE": [0.48, 1.47, -1.3, 1.2, 3.0], "bonds_at_the_saddle": "C–H 1.51 Å", "log10_prefactor": 14.1}, {"step": "CCC* → C2* + C*", "times": "2", "rev-vdW-DF2": [-0.04, 1.38, -1.0, 1.5, 3.3], "r²SCAN+rVV10": [-0.2, 1.51, -2.3, 0.4, 2.3], "optB88-vdW": [-0.09, 1.35, -0.6, 1.8, 3.5], "RPBE": [0.04, 1.48, -2.0, 0.7, 2.6], "bonds_at_the_saddle": "C–C 1.91 Å", "log10_prefactor": 13.7}, {"step": "ZrCl* → Zr* + Cl*", "rev-vdW-DF2": [0.65, 1.32, -1.9, 0.5, 2.3], "r²SCAN+rVV10": [0.66, 1.5, -3.7, -1.0, 1.0], "optB88-vdW": [0.72, 1.37, -2.4, 0.1, 1.9], "RPBE": [0.89, 1.64, -5.3, -2.2, -0.1], "bonds_at_the_saddle": "Zr–Cl 3.28 Å", "log10_prefactor": 12.2}, {"step": "C2* + H* → CHC*", "times": "2", "rev-vdW-DF2": [0.05, 1.29, -0.3, 2.0, 3.6], "r²SCAN+rVV10": [0.19, 1.46, -2.1, 0.6, 2.4], "optB88-vdW": [0.07, 1.34, -0.8, 1.6, 3.3], "RPBE": [-0.05, 1.27, -0.1, 2.2, 3.8], "bonds_at_the_saddle": "C–H 1.63 Å", "log10_prefactor": 13.4}, {"step": "CHC* + H* → C2H2*", "times": "2", "rev-vdW-DF2": [-0.2, 0.66, 6.2, 7.4, 8.2], "r²SCAN+rVV10": [-0.22, 0.8, 4.8, 6.2, 7.2], "optB88-vdW": [-0.19, 0.73, 5.4, 6.7, 7.7], "RPBE": [-0.35, 0.64, 6.4, 7.5, 8.3], "bonds_at_the_saddle": "C–H 1.53 Å", "log10_prefactor": 13.2}, {"step": "C2H2* + H* → CH2CH*", "times": "4", "rev-vdW-DF2": [-0.07, 0.8, 5.0, 6.4, 7.4], "r²SCAN+rVV10": [0.02, 0.98, 3.1, 4.9, 6.1], "optB88-vdW": [-0.11, 0.84, 4.6, 6.1, 7.1], "RPBE": [-0.15, 0.86, 4.4, 5.9, 7.0], "bonds_at_the_saddle": "C–H 1.58 Å", "log10_prefactor": 13.5}, {"step": "CH2CH* + H* → C2H4*", "times": "4", "rev-vdW-DF2": [0.32, 1.2, 0.5, 2.6, 4.1], "r²SCAN+rVV10": [0.31, 1.27, -0.3, 1.9, 3.5], "optB88-vdW": [0.35, 1.28, -0.3, 1.9, 3.5], "RPBE": [0.27, 1.26, -0.1, 2.1, 3.6], "bonds_at_the_saddle": "C–H 1.73 Å", "log10_prefactor": 13.1}, {"step": "Cl* + H* → HCl*", "times": "6", "rev-vdW-DF2": [2.0, 2.05, -7.4, -3.5, -0.8], "r²SCAN+rVV10": [2.19, 2.24, -9.5, -5.3, -2.3], "optB88-vdW": [1.99, 2.03, -7.3, -3.4, -0.7], "RPBE": [1.85, 1.85, -5.8, -2.2, 0.3], "bonds_at_the_saddle": "Cl–H 1.30 Å", "log10_prefactor": 14.5}, {"step": "HCl* → HCl(g)", "times": "6", "rev-vdW-DF2": [0.23, 0.23, 12.6, 12.9, 13.1], "r²SCAN+rVV10": [0.24, 0.24, 12.5, 12.8, 13.0], "optB88-vdW": [0.25, 0.25, 12.5, 12.8, 13.0], "RPBE": [-0.18, 0.0, 13.0, 13.1, 13.1], "log10_prefactor": 15.0}, {"step": "C* + H* → CH*", "times": "2", "rev-vdW-DF2": [-0.1, 1.52, -2.8, 0.0, 2.0], "r²SCAN+rVV10": [-0.07, 1.66, -4.2, -1.2, 1.0], "optB88-vdW": [-0.06, 1.54, -3.0, -0.1, 1.8], "RPBE": [-0.19, 1.47, -2.2, 0.5, 2.4], "bonds_at_the_saddle": "C–H 1.68 Å", "log10_prefactor": 13.4}, {"step": "CH* + H* → CH2*", "times": "2", "rev-vdW-DF2": [0.38, 1.14, 1.2, 3.3, 4.8], "r²SCAN+rVV10": [0.44, 1.33, -0.8, 1.6, 3.4], "optB88-vdW": [0.32, 1.15, 1.1, 3.2, 4.7], "RPBE": [0.29, 1.17, 0.9, 3.0, 4.5], "bonds_at_the_saddle": "C–H 1.63 Å", "log10_prefactor": 13.3}, {"step": "2 CH2* → C2H4*", "rev-vdW-DF2": [0.09, 0.79, 3.7, 5.2, 6.3], "r²SCAN+rVV10": [0.14, 0.91, 2.4, 4.1, 5.3], "optB88-vdW": [0.16, 0.86, 2.9, 4.5, 5.7], "RPBE": [0.08, 0.9, 2.5, 4.2, 5.4], "bonds_at_the_saddle": "C–C 2.06 Å", "log10_prefactor": 12.1}, {"step": "C2H4* → C2H4(g)", "times": "5", "rev-vdW-DF2": [1.25, 1.25, 4.0, 6.3, 7.8], "r²SCAN+rVV10": [1.45, 1.45, 1.9, 4.5, 6.3], "optB88-vdW": [1.18, 1.18, 4.9, 7.0, 8.4], "RPBE": [0.53, 0.53, 11.8, 12.7, 13.1], "log10_prefactor": 17.3}, {"step": "Zr* → Zr(s)", "reaction_energy_eV": {"rev-vdW-DF2": 0.42, "r²SCAN+rVV10": 0.54, "optB88-vdW": 0.37, "RPBE": 0.44}}, {"step": "1/2 Zr(s) + Si* → 1/2 ZrSi2(s)", "times": "2", "reaction_energy_eV": {"rev-vdW-DF2": -0.78, "r²SCAN+rVV10": -0.8, "optB88-vdW": -0.73, "RPBE": -0.72}}]}]}, "competing_reactions": {"fastest_steps_of_each_reactant_and_ligand": {"ZrCp2Cl2*": [{"step": "ZrCp2Cl2* → ZrCp2Cl* + Cl*", "values": "as above"}, {"step": "ZrCp2Cl2* → ZrCp2Cl2(g)", "rev-vdW-DF2": [1.1, 1.1, 7.1, 9.0, 10.2], "r²SCAN+rVV10": [1.09, 1.09, 7.1, 9.0, 10.3], "optB88-vdW": [1.2, 1.2, 6.0, 8.0, 9.4], "RPBE": [0.0, 13.0, 13.1, 13.1], "log10_prefactor": 18.6}, {"step": "ZrCp2Cl2* + Si* → ZrCp2Cl* + SiCl*", "rev-vdW-DF2": [0.03, 4.3, 5.7, 6.7], "r²SCAN+rVV10": [0.0, 0.72, 4.7, 6.1, 7.0], "optB88-vdW": [0.16, 0.79, 4.0, 5.4, 6.5], "RPBE": [-0.36, 0.5, 7.0, 8.0, 8.7], "bonds_at_the_saddle": "Zr–Cl 3.06 Å, Cl–Si 2.27 Å", "log10_prefactor": 12.4}], "SiH2Cl2*": [{"step": "SiH2Cl2* → SiH2Cl2(g)", "rev-vdW-DF2": [0.47, 0.47, 11.8, 12.5, 12.9], "r²SCAN+rVV10": [0.46, 0.46, 11.8, 12.5, 13.0], "optB88-vdW": [0.5, 0.5, 11.4, 12.1, 12.7], "RPBE": [-0.2, 0.0, 13.0, 13.1, 13.1], "log10_prefactor": 16.6}, {"step": "SiH2Cl2* → SiHCl2* + H*", "values": "as above"}, {"step": "SiH2Cl2* → SiH2Cl* + Cl*", "note": "Its top is the highest of several saddles.", "rev-vdW-DF2": [-1.54, 0.2, 10.3, 10.6, 10.9], "r²SCAN+rVV10": [-1.68, 0.22, 10.1, 10.5, 10.7], "optB88-vdW": [-1.47, 0.24, 9.9, 10.3, 10.6], "RPBE": [-1.26, 0.29, 9.4, 9.9, 10.2], "bonds_at_the_saddle": "Si–Cl 2.07 Å", "log10_prefactor": 12.4}], "(Cp)*": [{"step": "(Cp)* → cyclo[CCHCHCHCH]* + H*", "values": "as above"}]}, "the_precursor_alone": {"about": "One dose and purge of the precursor on the clean face at 400 °C, in rev-vdW-DF2's simulation.", "gases_given_off_less_taken_up_per_nm2": {"H2(g)": 4.4, "ZrCp2Cl2(g)": -1.6, "ZrCl4(g)": 0.77}, "left_on_each_nm2": {"Si*": 5.0, "CCC*": 2.1, "CHCC*": 0.54, "Zr(cyclo[CCHCHCHCH])(Cp)*": 0.44, "Zr(cyclo[CCHCHCHCH])*": 0.31, "cyclo[CCCHCHCH]*": 0.17}, "one_of_its_routes": "ZrCp2Cl2(g) → 1/2 Zr(cyclo[CCHCHCHCH])(Cp)* + 1/2 ZrCl4(g) + cyclo[CCCHCHCH]* + 5/4 H2(g)", "steps": [{"step": "ZrCp2Cl2(g) → ZrCp2Cl2*", "values": "as above"}, {"step": "ZrCp2Cl2* → ZrCp2Cl* + Cl*", "values": "as above"}, {"step": "ZrCp2Cl* → ZrCp2* + Cl*", "values": "as above"}, {"step": "ZrCp2* → Zr(cyclo[CCHCHCHCH])(Cp)* + H*", "values": "as above"}, {"step": "Zr(cyclo[CCHCHCHCH])(Cp)* → Zr(Cp)* + cyclo[CCHCHCHCH]*", "times": "1/2", "values": "as above"}, {"step": "Zr(Cp)* + Cl* → ZrCpCl*", "times": "1/2", "values": "as above"}, {"step": "ZrCpCl* → ZrCl* + (Cp)*", "times": "1/2", "values": "as above"}, {"step": "(Cp)* → cyclo[CCHCHCHCH]* + H*", "times": "1/2", "values": "as above"}, {"step": "cyclo[CCHCHCHCH]* → cyclo[CCCHCHCH]* + H*", "rev-vdW-DF2": [-0.29, 0.83, 6.5, 7.7, 8.6], "r²SCAN+rVV10": [-0.38, 0.84, 6.4, 7.7, 8.5], "optB88-vdW": [-0.27, 0.92, 5.5, 6.9, 7.9], "RPBE": [-0.27, 0.87, 6.1, 7.4, 8.3], "bonds_at_the_saddle": "C–H 1.52 Å", "log10_prefactor": 15.0}, {"step": "ZrCl* + Cl* → ZrCl2*", "times": "1/2", "rev-vdW-DF2": [-0.06, 0.8, 4.3, 5.8, 6.8], "r²SCAN+rVV10": [-0.02, 0.86, 3.7, 5.2, 6.4], "optB88-vdW": [-0.09, 4.8, 6.1, 7.2], "RPBE": [-0.01, 0.59, 6.5, 7.6, 8.4], "bonds_at_the_saddle": "Zr–Cl 3.57 Å", "log10_prefactor": 12.8}, {"step": "ZrCl2* + Cl* → ZrCl3*", "times": "1/2", "rev-vdW-DF2": [0.0, 0.9, 3.4, 5.0, 6.2], "r²SCAN+rVV10": [0.05, 1.07, 1.5, 3.5, 4.9], "optB88-vdW": [-0.07, 0.87, 3.6, 5.2, 6.4], "RPBE": [0.04, 0.98, 2.5, 4.3, 5.6], "bonds_at_the_saddle": "Zr–Cl 3.36 Å", "log10_prefactor": 12.9}, {"step": "ZrCl3* + Cl* → ZrCl4*", "times": "1/2", "rev-vdW-DF2": [0.67, 0.88, 3.5, 5.2, 6.3], "r²SCAN+rVV10": [0.8, 0.85, 3.9, 5.5, 6.6], "optB88-vdW": [0.62, 0.77, 4.7, 6.1, 7.1], "RPBE": [0.74, 0.74, 4.6, 6.1, 7.1], "bonds_at_the_saddle": "Zr–Cl 3.19 Å", "log10_prefactor": 12.9}, {"step": "ZrCl4* → ZrCl4(g)", "times": "1/2", "rev-vdW-DF2": [1.64, 1.64, 0.9, 3.8, 5.8], "r²SCAN+rVV10": [1.64, 1.64, 1.0, 3.8, 5.8], "optB88-vdW": [1.61, 1.61, 1.2, 4.0, 6.0], "RPBE": [-0.02, 0.0, 13.0, 13.1, 13.1], "log10_prefactor": 18.2}, {"step": "2 H* → H2*", "times": "5/4", "values": "as above"}, {"step": "H2* → H2(g)", "times": "5/4", "values": "as above"}]}, "by_thermodynamics": {"about": "Each reactant's most favourable overall reaction by itself or with the film, whatever its rate, among the calculated solids and this network's gases, by rev-vdW-DF2's free energy at 300 °C.", "ZrCp2Cl2": {"reaction": "21/2 ZrSi2(s) + ZrCp2Cl2(g) → 11 ZrSi(s) + 10 SiC(s) + 1/2 ZrCl4(g) + 5 H2(g)", "electronic energy, and free energy at 200, 300 and 400 °C with each gas at 1 bar, in eV": {"rev-vdW-DF2": [-4.36, -7.23, -7.6, -7.96], "r²SCAN+rVV10": [-5.85, -8.72, -9.09, -9.45], "optB88-vdW": [-5.26, -8.13, -8.5, -8.87], "RPBE": [-2.03, -4.9, -5.27, -5.64]}, "agreement": "The functionals agree on the sign at 300 °C, where they differ by up to 3.82 eV, or 50% of its mean size."}, "SiH2Cl2": {"reaction": "1/2 ZrSi2(s) + SiH2Cl2(g) → 2 Si(s) + 1/2 ZrCl4(g) + H2(g)", "electronic energy, and free energy at 200, 300 and 400 °C with each gas at 1 bar, in eV": {"rev-vdW-DF2": [-0.41, -0.66, -0.7, -0.75], "r²SCAN+rVV10": [-0.39, -0.64, -0.68, -0.73], "optB88-vdW": [-0.57, -0.82, -0.86, -0.91], "RPBE": [-0.38, -0.63, -0.67, -0.72]}, "agreement": "The functionals agree on the sign at 300 °C, where they differ by up to 0.19 eV, or 26% of its mean size."}}, "decomposition_in_the_gas": {"method": "Single points in Gaussian bases in our DFT code, on PBE0-D3(BJ) structures, for the single steps that a search with the learned potential OrbMol-v2 found likeliest. Saddles have transition-state theory's rates, and bonds that break without one a ceiling, from rejoining at every collision. The rates are for 10 Pa of the vapour in 100 Pa of N2, and are forward ones alone, so less is lost where the products rejoin. Surfaces, chains and routes of several steps aren't counted, and can be far faster. Against 5 measured rates of silanes' and aluminium alkyls' eliminations at high pressure, the rates were off by a mean factor of 18.1 in ωB97M-V, 19.8 in PBE0-D3(BJ) and 86.0 in r²SCAN-D4. As free-energy barriers, in ωB97M-V, 8 differences between them of over 0.2 eV (0.68 on average) were 29% off, and 100% had the right sign. So ωB97M-V missed our pass mark (tenfold, with differences under 50% off and 85% right in sign). No transition metal's rate was checked, nor the slowing at low pressure. These rates aren't in the simulation.", "ZrCp2Cl2": {"fastest_at_400_°C": "ZrCp2Cl2 → ZrCpCl2 + Cp", "log10 of a ceiling on the calculated channels' forward rate per second at 200, 300 and 400 °C": {"ωB97M-V": [-19.7, -12.6, -7.7], "PBE0-D3(BJ)": [-18.7, -11.8, -7.0], "r²SCAN-D4": [-17.4, -10.7, -6.1], "ωB97M(2)": [-21.2, -13.9, -8.8]}}, "SiH2Cl2": {"fastest_at_400_°C": "SiH2Cl2 → SiHCl + HCl", "log10 of the calculated channels' forward rate per second at 200, 300 and 400 °C": {"ωB97M-V": [-18.9, -13.3, -9.4], "PBE0-D3(BJ)": [-17.4, -12.1, -8.4], "r²SCAN-D4": [-18.2, -12.7, -8.9], "ωB97M(2)": [-19.7, -14.0, -10.0], "CCSD(T)": [-19.3, -13.6, -9.7]}}}}, "simulated_growth": {"about": "Simulated every 25 °C. Growth is the metal's atoms a nm² in the last cycle, and counts from 0.15. It's unlimited, as in chemical vapour deposition, if it's over 30 or if a dose of the precursor by itself still deposits over a quarter as much after 200 to 1,900 s of it, on the shared steps, which lack any traps or routes that this cycle's add. That deposit may then still be changing, by tenfold or more. What one reactant deposits otherwise is named at about that share, and etching is a net loss of the metal. Such rates assume an endless supply of gas. Self-limited growth needn't be saturated, since the cycle may clear the residues that stop a reactant by itself. A window is where growth is self-limited, the metal's share of the deposit is within 9 at.% of the film's, the precursor doesn't go on depositing with its residues, and no foreign solid is named. One is named only if it's favoured at the end of every dose (in unlimited growth, of the precursor's), among the elements and the incomplete set of compounds, nearly all binary, that were calculated. The face also has to hold over one atom a nm² of each of its foreign elements, even if only in whole ligands, so a solid may be favoured within a window too. Of several, the one that gains most for each of its atoms is named, though another may be more stable. All four functionals put every checked deposition from a halide, a carbonyl or RuO4 too far uphill, by about half of its enthalpy's mean size, so a lack of growth, or etching, may be false even where they agree.", "doubt": "The precursor's carbon has no sink in the model's main runs, so any that stays shuts the face, and limits the growth by assumption. A lack of deposition by the precursor alone, or a window's upper end, is therefore no sign that it's stable. In the other limit, if its carbon can also become graphite with no barrier, which may be too easy, the precursor alone first goes on depositing at 400 °C in rev-vdW-DF2. Only bare C atoms and chains become graphite, so any other fragments can jam the face, and delay that by over 100 K. ", "rev-vdW-DF2": {"outcomes": {"50 °C": "no growth of ZrSi2, with solid ZrCl3 favoured", "75 to 150 °C": "no growth of ZrSi2, with solid SiC favoured", "175 to 225 °C": "no growth of ZrSi2, with solid C favoured", "250 to 350 °C": "no growth of ZrSi2, with solid SiC favoured", "375 to 500 °C": "no growth of ZrSi2, with solid C favoured", "525 to 650 °C": "no growth of ZrSi2, with solid SiC favoured"}, "°C": [100, 150, 200, 250, 300, 350, 400], "Zr in a cycle": [0, 0, 0, 0, 0, 0, 0], "Si in a cycle": [0, 0, 0, 0, 0, 0, 0], "Zr from the precursor alone, with no sink for its carbon": [0, 0, 0, 0, 0, 0, 0], "Zr from the precursor alone, if its residues can form solids, and its carbon graphite, with no barrier": [0, 0, 0, 0, 0, 0.028, 0.3], "still_changing_in_the_last_cycle": "575 °C", "C left in broken ligands by its first dose": [4.8, 4.8, 4.9, 4.9, 5.0, 6.5, 13], "at_400_°C_where_the_cycles_give_no_growth": {"left_on_each_nm2": {"Si*": 8.1, "CCC*": 4.7, "CHCC*": 0.58}}}, "r²SCAN+rVV10": {"outcomes": {"50 to 75 °C": "no growth of ZrSi2, with solid ZrCl3 favoured", "100 to 650 °C": "no growth of ZrSi2, with solid SiC favoured"}, "°C": [100, 150, 200, 250, 300, 350, 400], "Zr in a cycle": [0, 0, 0, 0, 0, 0, 0], "Si in a cycle": [0, 0, 0, 0, 0, 0, 0], "Zr from the precursor alone, with no sink for its carbon": [0, 0, 0, 0, 0, 0, 0], "Zr from the precursor alone, if its residues can form solids, and its carbon graphite, with no barrier": [0, 0, 0, 0, 0, 0, 0.027], "C left in broken ligands by its first dose": [4.7, 4.8, 4.8, 4.8, 4.9, 4.9, 6.5], "at_400_°C_where_the_cycles_give_no_growth": {"left_on_each_nm2": {"Si*": 11, "CCC*": 2.1, "Cl*": 1.5, "CHCC*": 0.67}}}, "optB88-vdW": {"outcomes": {"50 °C": "no growth of ZrSi2, with solid ZrCl3 favoured", "75 to 175 °C": "no growth of ZrSi2, with solid SiC favoured", "200 to 225 °C": "no growth of ZrSi2, with solid C favoured", "250 to 650 °C": "no growth of ZrSi2, with solid SiC favoured"}, "°C": [100, 150, 200, 250, 300, 350, 400], "Zr in a cycle": [0, 0, 0, 0, 0, 0, 0], "Si in a cycle": [0, 0, 0, 0, 0, 0, 0], "Zr from the precursor alone, with no sink for its carbon": [0, 0, 0, 0, 0, 0, 0], "Zr from the precursor alone, if its residues can form solids, and its carbon graphite, with no barrier": [0, 0, 0, 0, 0, 0.01, 0.35], "C left in broken ligands by its first dose": [4.8, 4.8, 4.8, 4.8, 5.0, 7.2, 12], "at_400_°C_where_the_cycles_give_no_growth": {"left_on_each_nm2": {"Si*": 7.1, "CCC*": 4.7, "CHCC*": 0.6}, "most_limiting_step": "SiH2Cl2* → SiHCl2* + H*, in the dose and purge of SiH2Cl2. Its barrier on the bare face is 0.14 eV. Made ten times faster both ways, it raises the growth a few cycles later from 4.4e-05 to 0.0001, the most of 27 tried that pile up no residue. Over the last 20 of 200 more cycles the mean growth is 0.00022 with that haste, and 4.8e-05 without."}}, "RPBE": {"outcomes": {"50 to 650 °C": "no growth of ZrSi2"}, "°C": [100, 150, 200, 250, 300, 350, 400], "Zr in a cycle": [0, 0, 0, 0, 0, 0, 0], "Si in a cycle": [0, 0, 0, 0.0053, 0, 0.0066, 0.0052], "Zr from the precursor alone, with no sink for its carbon": [0, 0, 0, 0, 0, 0, 0], "Zr from the precursor alone, if its residues can form solids, and its carbon graphite, with no barrier": [0, 0, 0, 0, 0, 0, 0], "still_changing_in_the_last_cycle": "400 °C", "C left in broken ligands by its first dose": [0, 0, 0, 0, 0, 0, 0], "at_400_°C_where_the_cycles_give_no_growth": {"left_on_each_nm2": {"Si*": 6.6, "Cl*": 0.13}}}, "rev-vdW-DF2, if every adsorbate crowds every other": {"50 °C": "no growth of ZrSi2", "75 to 275 °C": "no growth of ZrSi2, with solid SiC favoured", "300 to 425 °C": "no growth of ZrSi2, with solid C favoured", "450 to 650 °C": "no growth of ZrSi2"}, "rev-vdW-DF2, if a metal atom can join or leave the film with one halogen, as at a kink": {"50 °C": "no growth of ZrSi2, with solid ZrCl3 favoured", "75 to 150 °C": "no growth of ZrSi2, with solid SiC favoured", "175 to 225 °C": "no growth of ZrSi2, with solid C favoured", "250 to 325 °C": "no growth of ZrSi2, with solid SiC favoured", "350 to 475 °C": "no growth of ZrSi2, with solid C favoured", "500 to 650 °C": "no growth of ZrSi2, with solid SiC favoured"}}, "one_simulated_cycle": {"about": "Cycle 100 of rev-vdW-DF2's simulation at 400 °C, on each nm². Only the largest amounts are given.", "doses": [{"dose": "ZrCp2Cl2", "gases_given_off_less_taken_up": {"H2(g)": 0.14}, "left_after_its_purge": {"Si*": 8.0, "CCC*": 5.0, "CHCC*": 0.32}, "change_in_solids": {}}, {"dose": "SiH2Cl2", "gases_given_off_less_taken_up": {"SiH2Cl2(g)": -34, "SiCl2(g)": 34, "H2(g)": 34, "HCl(g)": 0.018}, "left_after_its_purge": {"Si*": 8.1, "CCC*": 4.7, "CHCC*": 0.58}, "change_in_solids": {}}], "atoms_still_piling_up_in_each_cycle": {"Si": 0.0092}}, "simulated_window_up_to_400_°C": {"rev-vdW-DF2": "none", "r²SCAN+rVV10": "none", "optB88-vdW": "none", "RPBE": "none", "agreement": "No functional has one.", "rev-vdW-DF2, if every adsorbate crowds every other": "none", "rev-vdW-DF2, if a metal atom can join or leave the film with one halogen, as at a kink": "none"}}